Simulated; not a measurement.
{"formula": "InGa7As8", "space_group": "F-43m", "property": "vacancy", "of": {"defect": "In vacancy", "charge": 0}, "method": {"name": "r²SCAN supercell, relaxed in a fixed cell", "program": "dft", "known_error": "In 25 pure metals the vacancy's energy was 0.3 eV from the measured one on average and up to 1.1 eV off, and five vacancies other than O's in compounds with a gap were 0.2 to 1.1 eV too low; no alloy or metallic compound was checked, and of magnetic compounds only two oxides, whose O vacancies were 0.3 and 0.9 eV too high."}, "notes": ["It is in a supercell of 64 atoms that repeats every 11.4 Å.", "In the compound the chemical potential of In is at most its element's, and wherever it is lower, the vacancy costs less by as much.", "This functional tends to spread holes that may really be localised, with a distortion and a deep level, and no starting structure was made to localise a single one.", "Only the neutral defect was calculated, though in a crystal with a gap a charged one may cost less."], "caution": "Some of these results are doubtful; see the notes after them.", "structure": {"cell": {"a": 11.448}, "sites": [["In", "4a", 0, 0, 0], ["Ga", "4b", 0.5, 0.5, 0.5], ["Ga", "24g", 0.0001, 0.25, 0.25], ["As", "16e", 0.1298, 0.1298, 0.1298], ["As", "16e", 0.625, 0.625, 0.625]], "relaxed_in": "r²SCAN", "starting_structure": "an ordered model of a disordered alloy, made by putting other elements into a structure from the Materials Project or the Crystallography Open Database and relaxing it with the learned potential PET-OMat"}, "values": {"formation_energy_with_its_atom_put_in_its_element_eV": 3.32, "the_same_with_no_atom_moved_eV": 3.92, "element_as": "tetragonal In (space group I4/mmm)", "change_of_net_moment_muB": null}, "ground_state": {"method": "r²SCAN", "program": "dft", "energy_above_hull_meV_per_atom": 14, "magnetic_order": "none"}, "notes_on_the_results": {"notes": ["The energy with no atom moved is rough, since it adds the gain by relaxing as found on the relaxation's coarser k-points.", "Relaxing moves the nearest atoms: 4 As by 0.32 Å inwards.", "It has a moment of 1.69 μB. This cell's electrons don't divide between the spins in whole numbers, as a lone defect's would, so its moment is unsure. The crystal's gap in r²SCAN is 0.68 eV, and the vacancy leaves 3.0 holes in the valence band or near it. Electrons or holes crowd the band of so small a cell, and an estimate of that, 0.05 eV, has been taken off the energy.", "The final run's finer k-points raised the vacancy's energy by 0.09 eV, which is included. A learned potential (PET-OMat) gave DFT its first guess, and found no other low minimum by pushing the atoms around this vacancy. From the undistorted crystal, DFT reached the same energy. A further starting structure for DFT had a new bond between two of the vacancy's anions. That gave no clearly lower form.", "The remaining notes are on the crystal's structure and ground state.", "At its size, the gap in r²SCAN is typically 20 to 40% too narrow, by our tests, and can be under half the real one."]}, "run_times": {"this_property": ["The learned potential PET-OMat, relaxations of a supercell with a vacancy (63 atoms, 1 defect position): 25 s on 16 vCPUs (AMD EPYC).", "r²SCAN relaxation in a fixed cell, 7 runs (2×2×2 k-mesh): from 30 s (63 atoms, 5 steps) to 86 s (63 atoms, 7 steps) on 16 vCPUs (AMD EPYC), summing to 6.6 min.", "r²SCAN single point, 8 runs (63 atoms, spin-polarised): from 38 s (2×2×2 k-mesh) to 92 s (32 k-points) on 16 vCPUs (AMD EPYC), summing to 7.4 min.", "r²SCAN single point, 2 runs (16 atoms): 11 s (32 k-points) and 13 s (128 k-points) on 4 vCPUs.", "Together these used 3.9 vCPU-hours.", "Its runs, timed or not, include those on the perfect crystal, but not any shared ones behind its element's energy."]}}